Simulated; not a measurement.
{"formula": "Y4RhAl", "space_group": "F-43m", "property": "Bader charges", "method": {"name": "r²SCAN, with Bader's analysis of the density", "program": "our DFT code", "known_error": "In our tests on over 100 crystals, our DFT code's and VASP's mean charges of an element differed by 0.01 e in the median, and by about 0.3 e at most, in perchlorates, where our DFT code's match a calculation with all the electrons."}, "notes": ["Sites are numbered by element in the order of the structure's list, and are given only where an element's atoms differ by 0.05 e or more.", "A Bader charge is not an oxidation state: in a salt it's usually smaller, and in an alloy it also counts how the atoms share the space.", "Our own script averages the atoms' charges, and gives any maximum of the density on a bond between two like atoms of a non-metal or metalloid to those atoms.", "Electrons between the atoms, as in an electride, count as an atom's unless the density has a maximum there."], "values": {"mean_charges_e": {"Y": 1.14, "Rh": -2.72, "Al": -1.64}, "charges_of_unlike_sites_e": {"Y1": 1.35, "Y2": 0.89, "Y3": 1.25}, "mean_basin_volumes_Å3": {"Y": 20.9, "Rh": 35.1, "Al": 33.6}, "electrons_outside_the_atoms_per_formula_unit": 0.21}, "structure": {"cell": {"a": 13.52}, "sites": [["Y", "16e", 0.1015, 0.1015, 0.1015], ["Y", "24f", 0.3126, 0, 0], ["Y", "24g", 0.5574, 0.25, 0.25], ["Rh", "16e", 0.8921, 0.8921, 0.8921], ["Al", "16e", 0.3275, 0.3275, 0.3275]], "relaxed_in": "r²SCAN", "starting_structure": "a calculated one from the Materials Cloud three-dimensional crystals database, as copied in the data set Massive Atomic Diversity"}, "ground_state": {"method": "r²SCAN", "program": "our DFT code", "energy_above_hull_meV_per_atom": 0, "magnetic_order": "none"}, "notes_on_the_results": {"notes": ["The density has maxima away from the nuclei, whose 0.21 electrons per formula unit belong to no atom."]}, "run_times": {"this_property": ["Our DFT code, r²SCAN single point with Bader charges (24 atoms, 6×6×6 k-mesh): 29 s on 16 vCPUs (AMD EPYC)."]}}